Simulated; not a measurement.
{"formula": "HgCdIn2I4", "space_group": "C2/m", "property": "electric field gradients and quadrupole couplings", "method": {"name": "r²SCAN+rVV10", "program": "dft", "known_error": "These runs use's own PAW data, which differ from the ground state's."}, "notes": ["The gradients are for atoms at rest. Vzz is the tensor's principal value of largest size. A coupling is the size of eQVzz/h, for the isotope's tabulated quadrupole moment Q (Stone, IAEA, INDC(NDS)-0833, 2021). A site's number counts its element's sites in the structure's order.", "Spin–orbit coupling is left out, which can move the gradients at and beside Hg, In and I. In our tests it moved some heavy elements' by next to nothing, and Bi's in Bi₂Se₃ by over half.", "We haven't compared a gradient at Hg with measurement, so the known error doesn't cover it."], "caution": "Some of these results are doubtful; see the notes after them.", "structure": {"cell": {"a": 13.864, "b": 4.482, "c": 9.854, "beta": 115.26}, "sites": [["Hg", "2a", 0, 0, 0], ["Cd", "2d", 0, 0.5, 0.5], ["In", "4i", 0.3243, 0, 0.8061], ["I", "4i", 0.1218, 0, 0.439], ["I", "4i", 0.3454, 0, 0.1821]], "relaxed_in": "r²SCAN+rVV10", "starting_structure": "a calculated one from the Alexandria database"}, "values": {"sites": {"Hg": {"Vzz_1e21_V_per_m2": 6.17, "asymmetry": 0.52, "Vzz_axis": "at 77° to its shortest bond (to In)", "isotope": "201Hg", "quadrupole_coupling_size_MHz": 57.8, "highest_NQR_line_MHz": 30.2}, "Cd": {"Vzz_1e21_V_per_m2": -2.68, "asymmetry": 0.93}, "In": {"Vzz_1e21_V_per_m2": 4.07, "asymmetry": 0.41, "isotope": "115In", "quadrupole_coupling_size_MHz": 76.1, "highest_NQR_line_MHz": 12.5}, "I1": {"Vzz_1e21_V_per_m2": -16.5, "asymmetry": 0.81, "isotope": "127I", "quadrupole_coupling_size_MHz": 274, "highest_NQR_line_MHz": 74.9}, "I2": {"Vzz_1e21_V_per_m2": 12.6, "asymmetry": 0.72, "isotope": "127I", "quadrupole_coupling_size_MHz": 210, "highest_NQR_line_MHz": 58.3}}}, "ground_state": {"method": "r²SCAN+rVV10", "program": "dft", "energy_above_hull_meV_per_atom": 23, "magnetic_order": "none"}, "notes_on_the_results": {"notes": ["Where the asymmetry is near 1, Vzz's sign and axis say little.", "The remaining notes are on the crystal's structure and ground state.", "At its size, the gap in r²SCAN+rVV10 is typically 20 to 40% too narrow, by our tests, and can be under half the real one."]}, "run_times": {"this_property": ["r²SCAN+rVV10 single point with electric field gradients (8 atoms, 144 k-points): 20 s on 4 vCPUs (Intel Xeon)."]}}